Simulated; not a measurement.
{"formula": "Li2PaCoH8", "space_group": "P2/m", "property": "relaxed structure and formation energy", "method": {"name": "r²SCAN", "program": "dft", "known_error": "On compounds of Pa to Cm in our tests, with or without rVV10, it missed over 50 measured formation enthalpies by 0.07 to 0.08 eV per atom and 147 volumes by 2.2% on average. Its competing phases and elements may have used any of our builds. Put on one zero, their energies agreed within 0.13 meV per atom in nine of ten, but about one magnetic run in fifty ended in another state."}, "notes": ["A learned potential took the relaxation's first steps, and DFT finished it. No distortion of lower symmetry was looked for, except any that an order of spins or orbitals brings, so the crystal may be unstable against one.", "The values with spin–orbit coupling rest on a further run, with no atom moved and the spins started along c. All the others leave it out. With Pa to Cm we haven't tested the coupling's effect on the formation energy against measurement, and it can differ much between functionals and between programs.", "The hull is built from a list of measured and predicted phases of these elements, in the same method. Most of those were relaxed by a learned potential and then loosely by DFT, which in a few left the potential's cell as it was.", "In our tests the cohesive energies of 22 transition metals missed by 0.4 eV per atom on average, and a compound carries its elements' errors in proportion.", "In our tests the cohesive energies of Th to Cm missed by up to 1 eV per atom.", "The states at the Fermi level are averaged over about 0.1 eV.", "The formation energy leaves out zero-point energy, which matters with so much hydrogen.", "A label such as H1 counts that element's sites, in the structure's order.", "Our list of phases has no other structure of this formula, so none was compared.", "Few compounds of Pa have been made, so a missing competing phase is likelier than usual.", "A partly filled 5f shell has several states in r²SCAN, and a calculation can end in one that is up to 0.1 eV per atom above the lowest, with another gap and another ranking of the magnetic orders. In our tests, r²SCAN's volumes for metals with moments on uranium, plutonium or americium ran from 6% too small to 15% too large.", "Protactinium has no stable isotope, so this crystal is radioactive.", "DFT can miss strong correlation in the 5f bands of protactinium, so the real states at the Fermi level may be quite different.", "r²SCAN can give a metal moments that are too large, or that the real one lacks, and can choose the wrong order."], "caution": "Some of these results are doubtful; see the notes after them.", "structure": {"cell": {"a": 4.413, "b": 4.289, "c": 5.225, "beta": 104.34}, "sites": [["Li", "2m", 0.434, 0, 0.72], ["Pa", "1b", 0, 0.5, 0], ["Co", "1h", 0.5, 0.5, 0.5], ["H", "2m", 0.2061, 0, 0.9604], ["H", "2n", 0.4391, 0.5, 0.7916], ["H", "4o", 0.2435, 0.2522, 0.3991]], "relaxed_in": "r²SCAN", "before_relaxation": {"source": "a calculated one from the Alexandria database", "space_group": "P2/m", "cell": {"a": 4.328, "b": 4.247, "c": 5.198, "beta": 104.4}, "sites": [["Li", "2m", 0.4258, 0, 0.7196], ["Pa", "1b", 0, 0.5, 0], ["Co", "1h", 0.5, 0.5, 0.5], ["H", "2m", 0.2039, 0, 0.9671], ["H", "2n", 0.4412, 0.5, 0.7978], ["H", "4o", 0.2329, 0.2492, 0.3947]]}}, "values": {"formation_energy_eV_per_atom": -0.317, "energy_above_hull_meV_per_atom": 64, "cohesive_energy_eV_per_atom": 3.06, "band_gap_eV": 0.0, "states_at_fermi_level_per_eV_per_atom": 0.18, "unenhanced_sommerfeld_coefficient_mJ_per_K2_per_mol_of_atoms": 0.43, "density_g_per_cm3": 5.41, "volume_Å3_per_atom": 7.98, "magnetic_order": "ferromagnetic", "kind_of_order_is_decided_in_this_method": false, "net_moment_μB_per_formula_unit": 1.98, "formation_energy_with_spin_orbit_eV_per_atom": -0.316, "band_gap_with_spin_orbit_eV": 0.0, "states_at_fermi_level_with_spin_orbit_per_eV_per_atom": 0.24, "dimensions_of_bonding": 3, "is_polar": false, "nearest_neighbours_Å": {"Co–H": 1.55, "Li–H": 1.79, "Pa–H": 2.35}, "neighbours": {"Li": "8 H at 1.79 to 2.18 Å", "Pa": "12 H at 2.35 to 2.45 Å", "Co": "6 H (4 at 1.55 and 2 at 1.61 Å) [CoH₆ octahedron, angles 87 to 93°]", "H1": "2 Li at 1.79 and 2.00 Å (97° apart) and 2 Pa at 2.36 Å", "H2": "1 Co at 1.61 Å, 2 Li at 2.18 Å and 2 Pa at 2.44 and 2.45 Å", "H3": "1 Co at 1.55 Å, 2 Li at 2.00 and 2.01 Å and 1 Pa at 2.35 Å"}, "shortest_distances_of_other_pairs_Å": {"Li–Co": 2.48, "Li–Li": 2.51, "Pa–Co": 2.97, "Li–Pa": 3.34}, "lowest_mixture_of_other_formulas": [{"formula": "Li3CoH6", "space_group": "P-31c", "share_of_atoms": 0.556, "formation_energy_eV_per_atom": -0.389, "structure_is_from": "our own calculations"}, {"formula": "Pa4H15", "space_group": "I-43d", "share_of_atoms": 0.264, "formation_energy_eV_per_atom": -0.402, "structure_is_by_analogy": true}, {"formula": "PaCoH5", "space_group": "Immm", "share_of_atoms": 0.146, "formation_energy_eV_per_atom": -0.312, "structure_is_from": "Alexandria"}, {"formula": "PaCoH3", "space_group": "Cmcm", "share_of_atoms": 0.035, "formation_energy_eV_per_atom": -0.356, "structure_is_by_analogy": true}], "energy_above_that_mixture_meV_per_atom": 64}, "notes_on_the_results": {"notes": ["Through its 8 H, Li shares faces with 1 Li, 2 Pa and 2 Co, edges with 1 Li and 2 Pa, and corners with 2 Li and 2 Pa. Through its 12 H, Pa shares faces with 4 Li and 2 Co, edges with 4 Li and 4 Pa, and corners with 4 Li and 2 Co. Through its 6 H, Co shares faces with 4 Li and 2 Pa, and corners with 2 Pa.", "The formation energy is relative to bcc Li, tetragonal Pa, ferromagnetic fcc Co (lower in r²SCAN than its usual form) and H₂ molecules.", "The moments on protactinium are the spins alone, without the orbital moment, which opposes the spin and is usually as large or larger. The real moments on protactinium, and their order, may be quite different, and in many such metals they vanish.", "The magnetic order is undecided, since the lowest states are too close to rank with confidence."]}, "run_times": {"relaxation_and_ground_state": ["The learned potential PET-OMat, first guess at the structure, which DFT may not use (12 atoms): 8 s on 4 vCPUs (AMD EPYC).", "r²SCAN single point, 2 runs (12 atoms): 12 s (96 k-points, spin-polarised) and 12 s (336 k-points, light settings) on 4 vCPUs (Intel Xeon).", "r²SCAN single point, 20 runs (spin-polarised): from 4 s (12 atoms, 336 k-points, light settings) to 64 s (24 atoms, 480 k-points) on 16 vCPUs, summing to 5.0 min.", "r²SCAN relaxation, 6 runs (spin-polarised): from 24 s (24 atoms, 200 k-points, 7 steps) to 62 s (12 atoms, 392 k-points, 4 steps) on 16 vCPUs (Intel Xeon), summing to 4.3 min.", "r²SCAN relaxation (24 atoms, 200 k-points, spin-polarised, 9 steps): 8.1 min on 32 vCPUs (Intel Xeon).", "r²SCAN single point, 2 runs (24 atoms, 480 k-points, spin-polarised): 4.9 to 6.0 min each on 16 vCPUs (Intel Xeon).", "r²SCAN single point with band energies, 3 runs (12 atoms, 960 k-points, spin-polarised): from 9 s (bands at 46 k-points) to 13 s (bands at 602 k-points) on 16 vCPUs (AMD EPYC), summing to 31 s.", "r²SCAN single point with density of states (12 atoms, 200 k-points, 1,600-point k-mesh for the density of states, spin-polarised): 6 s on 16 vCPUs (AMD EPYC).", "r²SCAN+SOC single point with density of states (12 atoms, 200 k-points, 1,600-point k-mesh for the density of states): 13 s on 16 vCPUs (AMD EPYC).", "Together these used 9.9 vCPU-hours."]}}